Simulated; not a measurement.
{"formula": "Ti2Sb", "space_group": "Pnma", "property": "Mössbauer parameters", "of": {"nucleus": "121Sb"}, "method": {"name": "r²SCAN", "program": "dft", "known_error": "In our tests its isomer shifts missed 16 measured ones by 0.5 mm/s on average, and its quadrupole couplings missed 83 measured ones of various elements, three of them Sb's, by 10% in the median."}, "notes": ["The parameters are for atoms at rest. Velocities are for the γ ray of 37.13 keV. The coupling is eQVzz, for the ground level's tabulated quadrupole moment Q of −543 mb (Stone, IAEA, INDC(NDS)-0833, 2021).", "The isomer shift is against InSb, from the density at the nucleus by a straight line that is fitted to the measured shifts of 16 sites. In our tests that line put InSb itself at +0.47 mm/s, and not at zero. How well it ranks similar crystals hasn't been tested.", "Spin–orbit coupling is left out, which can move the gradients at and beside Sb. In our tests it moved some heavy elements' by next to nothing, and Bi's in Bi₂Se₃ by over half."], "values": {"sites": {"Sb": {"isomer_shift_mm_per_s": 2.26, "quadrupole_coupling_mm_per_s": -2.15, "Vzz_1e21_V_per_m2": 4.91, "asymmetry": 0.69, "Vzz_axis": "at 87° to its shortest bond (to Ti)"}}}, "structure": {"cell": {"a": 6.974, "b": 3.709, "c": 8.707}, "sites": [["Ti", "4c", 0.0706, 0.25, 0.1877], ["Ti", "4c", 0.1246, 0.25, 0.5707], ["Sb", "4c", 0.2245, 0.25, 0.8761]], "relaxed_in": "r²SCAN", "starting_structure": "a calculated one from the Alexandria database"}, "ground_state": {"method": "r²SCAN", "program": "dft", "energy_above_hull_meV_per_atom": 29, "magnetic_order": "none"}, "notes_on_the_results": {"notes": ["By Löwdin's projections, Sb's valence shell holds 1.51 s and 3.90 p electrons, of which the p orbital along the axis of Vzz holds 1.31 electrons, and the two across it 1.30 each on average. These counts move charge from anions to cations, so they compare only between sites with like neighbours, and to about 0.03 electron. In our tests an imbalance of under 0.2 electron followed the gradient poorly. In a few test crystals an s electron was worth about −19 mm/s of shift, and a p electron +1.", "The remaining notes are on the crystal's structure and ground state.", "The crystal lies 29 meV per atom above another structure of this formula, one from our own calculations in space group Cmce."]}, "run_times": {"this_property": ["r²SCAN single point with electric field gradients (12 atoms, 840 k-points): 26 s on 16 vCPUs (Intel Xeon).", "r²SCAN single point with electric field gradients (12 atoms, 360 k-points): 49 s on 4 vCPUs (Intel Xeon).", "r²SCAN single point (12 atoms, 360 k-points): 74 s on 4 vCPUs (Intel Xeon).", "Together these used 15 vCPU-minutes."]}}